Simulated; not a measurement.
{"formula": "NiGa2VO6", "space_group": "C2/c", "property": "orbital make-up of the electronic states", "method": {"name": "r²SCAN+U (U = 2.4 eV on Ni and 1 eV on V), with Löwdin's projections of the states", "program": "our DFT code", "known_error": "In our tests on eleven compounds of Cr to Ni, VASP's U, which acts on other orbitals than our DFT code's, gave the d states 1 to 9 points more of the valence edge, in one made the lowest empty state another band's, and moved the d states' centre up by up to 0.4 eV and the anion's p down by up to 0.6 in the five where those were compared, while another choice of orbitals often changes a share by 10 to 60% of itself."}, "notes": ["Our DFT code projects the states on free atoms' orbitals, made orthogonal by Löwdin's method, and our own script averages over energy, so counts and shares are approximate.", "A shell's centre is the mean energy of the middle 80% of its filled states, over all its element's atoms, and its marks are the means around their 10% and 90% points. Its count includes its share of the bonds, so a formally empty shell has one too.", "What a shell has below the lowest energy that is counted, as in the 2s bands of N, O and F, is left out, so its count can be short.", "Energies are from the valence-band top, and states are counted down to −12 eV, or −17 for Ga 4s. A shell may have gaps between its marks, so its centre is a mean and needn't be a level. Weight in a distant band can pull a mark far out, and the centre too.", "The U lowers the filled states of the shell that it acts on and raises the empty ones, so these figures depend on its size.", "The shares of the highest filled and the lowest empty state are means over any states that are degenerate with them. Those within 0.3 eV can differ, since a flatter band nearby can outweigh that state.", "The rest of the states lies in shells that aren't named, such as most elements' outer s, or in no orbital, as between the atoms. Most metals' empty p shells aren't projected on, so their neighbours' counts and shares take in part of that weight.", "The remaining notes are on the crystal's structure and ground state.", "In our tests on oxides, the gap in r²SCAN with a U missed measured ones by 0.5 eV on average, and was about as often too wide as too narrow.", "r²SCAN+U can choose the wrong magnetic order, or give one to a crystal that really has none."], "caution": "The crystal's structure or ground state is in some doubt; see the notes after the results.", "structure": {"cell": {"a": 9.537, "b": 8.871, "c": 5.123, "beta": 99.75}, "sites": [["Ni", "4e", 0, 0.0873, 0.25], ["Ga", "8f", 0.1907, 0.4075, 0.3054], ["V", "4e", 0, 0.7407, 0.25], ["O", "8f", 0.104, 0.259, 0.0863], ["O", "8f", 0.1133, 0.0935, 0.6308], ["O", "8f", 0.1338, 0.4131, 0.6326]], "relaxed_in": "r²SCAN+U (U = 2.4 eV on Ni and 1 eV on V)", "starting_structure": "a calculated one from the Alexandria database"}, "values": {"filled_shells": {"Ni 3d": {"electrons_per_atom": 8.2, "centre_eV": -2.79, "lower_mark_eV": -5.4, "upper_mark_eV": -1.1}, "Ga 4s": {"electrons_per_atom": 0.5, "centre_eV": -6.61, "lower_mark_eV": -7.3, "upper_mark_eV": -4.0}, "Ga 4p": {"electrons_per_atom": 0.7, "centre_eV": -4.53, "lower_mark_eV": -6.1, "upper_mark_eV": -2.3}, "V 3d": {"electrons_per_atom": 2.9, "centre_eV": -3.15, "lower_mark_eV": -6.0, "upper_mark_eV": -0.1}, "O 2p": {"electrons_per_atom": 5.0, "centre_eV": -3.44, "lower_mark_eV": -6.1, "upper_mark_eV": -1.3}}, "shares_within_0.3_eV_of_the_valence_band_top_percent": {"V 3d": 67, "O 2p": 27, "Ni 3d": 2, "Ga 4p": 1, "Ga 4s": 1, "the rest": 2}, "shares_within_0.3_eV_of_the_conduction_band_bottom_percent": {"V 3d": 78, "O 2p": 16, "Ga 4p": 2, "Ga 4s": 1, "the rest": 3}, "shares_of_the_highest_filled_state_percent": {"V 3d": 63, "O 2p": 32, "Ni 3d": 1, "Ga 4p": 1, "Ga 4s": 1, "the rest": 2}, "shares_of_the_lowest_empty_state_percent": {"V 3d": 79, "O 2p": 13, "Ga 4s": 3, "Ga 4p": 2, "the rest": 3}}, "ground_state": {"method": "r²SCAN+U", "program": "our DFT code", "energy_above_hull_meV_per_atom": 45, "magnetic_order": "antiferromagnetic"}, "notes_on_the_results": {"notes": ["The remaining notes are on the crystal's structure and ground state.", "The electrons with a U may settle in several states, and this is the lowest that a search found in this cell."]}, "run_times": {"this_property": ["Our DFT code, r²SCAN+U single point with density of states (40 atoms, 60 k-points, 495-point k-mesh for the density of states, spin-polarised): 4.0 min on 16 vCPUs (AMD EPYC)."]}}